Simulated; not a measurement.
{"formula": "SrSiP2", "space_group": "C2/c", "property": "effective masses", "method": {"name": "r²SCAN without spin–orbit coupling or phonons, as the bare bands' conductivity masses, averaged over each edge's carriers at 300 K", "program": "The DFT code and BoltzTraP2 26.3.1", "known_error": "In our tests against HSE06 with spin–orbit coupling, r²SCAN's mean masses were 8% off for the electrons of 12 semiconductors and 13% off for the holes of nine, which were mostly too light."}, "notes": ["A carrier's mass is the harmonic mean over directions.", "The distance to the next band is the least at one k-point, among the states within 0.1 eV of the edge.", "Coordinates of k are in the reciprocal axes of the conventional cell.", "The remaining notes are on the crystal's structure and ground state.", "The gap in r²SCAN is typically 20 to 30% too narrow, by our tests."], "structure": {"cell": {"a": 10.334, "b": 10.321, "c": 14.067, "beta": 100.64}, "sites": [["Sr", "8f", 0.027, 0.1792, 0.391], ["Sr", "8f", 0.2078, 0.4475, 0.115], ["Si", "8f", 0.1026, 0.1885, 0.6613], ["Si", "8f", 0.1451, 0.4365, 0.838], ["P", "4e", 0, 0.4273, 0.25], ["P", "4e", 0, 0.9421, 0.25], ["P", "8f", 0.0382, 0.3209, 0.9361], ["P", "8f", 0.1993, 0.0564, 0.5664], ["P", "8f", 0.2425, 0.1908, 0.2477]], "relaxed_in": "r²SCAN", "starting_structure": "a calculated one from the Alexandria database"}, "values": {"electron_mass_mₑ": 0.4, "electron_masses_by_direction_mₑ": {"at 2° from a": 0.31, "along b": 0.32, "at 2° from the normal to the ab plane": 0.9}, "electron_density_of_states_mass_mₑ": 0.43, "effective_density_of_conduction_states_at_300_K_per_cm3": 7.1e+18, "conduction_bottom_at": "Γ", "distance_to_the_next_conduction_band_eV": 0.34, "hole_mass_mₑ": 2.8, "hole_masses_by_direction_mₑ": {"at 2° from a": 1.9, "along b": 2.4, "at 2° from the normal to the ab plane": 8.7}, "hole_density_of_states_mass_mₑ": 5.7, "effective_density_of_valence_states_at_300_K_per_cm3": 3.4e+20, "valence_top_at": "near k = (0.19, 0.17, −0.11)", "distance_to_the_next_valence_band_eV": 0.0}, "ground_state": {"method": "r²SCAN", "program": "dft", "energy_above_hull_meV_per_atom": 0, "magnetic_order": "none"}, "run_times": {"this_property": ["r²SCAN single point with band energies, 6 runs (32 atoms, 16 k-points): from 25 s (bands at 23 k-points) to 77 s (bands at 165 k-points) on 16 vCPUs (AMD EPYC), summing to 5.5 min.", "r²SCAN single point with band energies (32 atoms, 16 k-points, bands at 1 k-point): 22 s on 4 vCPUs (AMD EPYC).", "BoltzTraP2, band interpolation and Boltzmann transport (32 atoms, 10 bands, 685 irreducible k-points): 16 s on 4 vCPUs (AMD EPYC).", "Together these used 90 vCPU-minutes."]}}